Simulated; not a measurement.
{"formula": "Ag3NbS4", "space_group": "Pmn2_1", "property": "refractive index and optical absorption", "method": {"name": "r²SCAN by independent particles, moved to HSE06's gap, without excitons, local fields, phonons or spin–orbit coupling", "program": "dft", "known_error": "In our tests on 54 crystals with direct gaps over 1.2 eV, it missed the refractive index measured below the gap by 3% on average, while Abbe numbers were about a quarter too high, and absorption near the edge was often only half the measured."}, "notes": ["The onsets share the error of HSE06's gap. In our tests on nine compounds of Cu with an early transition metal, HSE06 was usually too wide, by 0.3 eV on average, and in two such oxides of Ag it was within 0.25.", "Coordinates of k are in the reciprocal axes of the conventional cell.", "The remaining notes are on the crystal's structure and ground state.", "r²SCAN puts Cu's and Ag's filled d levels too high, so such a compound's gap is typically 0.6 to 1.1 eV too narrow, and can close."], "values": {"refractive_index_at_long_wavelengths": 2.77, "electronic_permittivity": 7.66, "refractive_index_at_589_nm": 3.27, "refractive_index_at_589_nm_by_polarisation": {"along a": 3.21, "along b": 3.25, "along c": 3.36}, "birefringence_at_long_wavelengths": 0.097, "birefringence_at_589_nm": 0.15, "abbe_number": null, "onset_of_direct_absorption_at_1_per_μm_eV": 2.42, "onset_above_band_gap_eV": 0.39, "onset_of_direct_absorption_at_10_per_μm_eV": 2.53, "direct_absorption_at_589_nm_per_μm": 0, "efficiency_of_an_ideal_solar_cell_0.5_μm_thick_by_direct_absorption_percent": 11.7}, "structure": {"cell": {"a": 7.915, "b": 6.957, "c": 6.803}, "sites": [["Ag", "2a", 0, 0.1535, 0], ["Ag", "4b", 0.2488, 0.3236, 0.4932], ["Nb", "2a", 0, 0.8235, 0.5136], ["S", "2a", 0, 0.1332, 0.6298], ["S", "2a", 0, 0.8257, 0.178], ["S", "4b", 0.2388, 0.6675, 0.6244]], "relaxed_in": "r²SCAN", "starting_structure": "a calculated one from the Open Quantum Materials Database"}, "ground_state": {"method": "r²SCAN", "program": "dft", "energy_above_hull_meV_per_atom": 9, "magnetic_order": "none"}, "notes_on_the_results": {"notes": ["Every transition is moved up by 0.59 eV, which makes the least direct gap 2.27 eV, as in HSE06. The band gap in HSE06 is 2.03 eV, and without phonons nothing is absorbed between the two.", "The transition across r²SCAN's least direct gap, at the zone-boundary point k = (0, 0.5, 0), is forbidden or nearly so: its Kane energy 2|p|²/m is under 0.01 eV. The first transition at that point whose mean Kane energy is 1 eV or more lies 1.36 eV higher.", "Some polarisation reaches 1 per μm at 2.40 eV, and at 2.49 eV all of them do, a spread of 0.09 eV. By axis, it is first reached at 2.42 eV along a, 2.40 eV along b and 2.49 eV along c.", "Up to 9 eV, the mean ε₂, smoothed by 0.1 eV, has peaks of 10 at 3.0 eV, 11 at 4.1 eV and 5.8 at 7.8 eV.", "The mean index rises by 1.1295 from 656 to 486 nm, for an Abbe number of 2.0, which doesn't count, since the crystal absorbs at or near those wavelengths.", "Sunlight (AM1.5G) offers 14.0 mA/cm² above the band gap of 2.03 eV, of which a film 500 nm thick on a mirror, with no reflection at its front, absorbs 7.4 by direct transitions. With only the radiative loss of a perfect absorber with that gap, a film's efficiency would be 11.7%.", "The remaining notes are on the crystal's structure and ground state.", "The crystal lies 9 meV per atom above another structure of this formula, one built by analogy with a form of Cu₃NbS₄, in space group P-43m."]}, "run_times": {"this_property": ["HSE06 single point with band energies (16 atoms, 54 k-points, bands at 7 k-points): 40 s on 16 vCPUs (AMD EPYC).", "r²SCAN single point with independent-particle optics (16 atoms, 48 k-points, 24-point k-mesh for the optics, 174 bands, k·p interpolation between the k-points): 1.7 min on 4 vCPUs (AMD EPYC).", "r²SCAN single point with independent-particle optics (16 atoms, 48 k-points, 1 k-point for the optics, 38 empty bands): 40 s on 4 vCPUs (AMD EPYC).", "Together these used 20 vCPU-minutes."]}}